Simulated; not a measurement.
{"formula": "Sr6MgCu", "space_group": "Amm2", "property": "plasma frequency and Fermi velocity", "method": {"name": "r²SCAN", "program": "The DFT code and BoltzTraP2 26.3.1", "known_error": "In our tests on 28 metals, its plasma frequencies missed the measured ones by 13% in the median and were mostly too high, most of all in the magnets Fe and FeSn, at 1.7 and 2.6 times the measured."}, "notes": ["BoltzTraP2 interpolated the bands from 659 irreducible k-points. The sums over the Fermi surface are at 300 K, without spin–orbit coupling. The plasma frequency is Drude's, unscreened. All electrons are taken to have one mean free path λ, which isn't calculated. Correlations that make electrons heavier are left out.", "These are the figures of the magnetic order that is given, and can change much with that order.", "The remaining notes are on the crystal's structure and ground state.", "r²SCAN can give a metal moments that are too large, or that the real one lacks, and can choose the wrong order."], "caution": "The crystal's structure or ground state is in some doubt; see the notes after the results.", "values": {"plasma_frequency_eV": 2.09, "rms_fermi_velocity_1e5_m_per_s": 2.94, "resistivity_times_mean_free_path_1e-16_ohm_m2": 36.4, "lowest_plasma_frequency_eV": 1.91, "highest_plasma_frequency_eV": 2.34, "resistivity_times_mean_free_path_along_best_axis_1e-16_ohm_m2": 29.1, "resistivity_times_mean_free_path_along_worst_axis_1e-16_ohm_m2": 44.2, "spin_polarisation_of_current_percent": -25}, "structure": {"cell": {"a": 4.375, "b": 12.162, "c": 13.84}, "sites": [["Sr", "2a", 0, 0, 0], ["Sr", "2b", 0.5, 0, 0.2586], ["Sr", "4d", 0, 0.1668, 0.7221], ["Sr", "4e", 0.5, 0.222, 0.4778], ["Mg", "2a", 0, 0, 0.4934], ["Cu", "2b", 0.5, 0, 0.6061]], "relaxed_in": "r²SCAN", "starting_structure": "a calculated one from the Alexandria database"}, "ground_state": {"method": "r²SCAN", "program": "dft", "energy_above_hull_meV_per_atom": null, "magnetic_order": "ferromagnetic", "kind_of_order_is_decided_in_this_method": false}, "notes_on_the_results": {"notes": ["The plasma frequency is 2.34 eV along b, 2.00 along c and 1.91 along a, with a root mean square of 2.09.", "The resistivity times λ is 29.1 × 10⁻¹⁶ Ω m² along b, 39.3 along c and 44.2 along a, with a harmonic mean of 36.4.", "The mean plasma frequency is 1.28 eV for the majority spin and 1.66 eV for the minority spin, which add in squares. In these sums the two spins have 0.47 and 0.42 states per eV and atom, with root-mean-square velocities of 2.46 and 3.40 × 10⁵ m/s. With one relaxation time, the current's spin polarisation is 25%, in favour of the minority spin.", "The remaining notes are on the crystal's structure and ground state.", "The magnetic order is undecided, since no order with opposed spins was tried."]}, "run_times": {"this_property": ["r²SCAN single point with band energies, 7 runs (8 atoms, 240 k-points, spin-polarised): from 70 s (bands at 46 k-points) to 2.2 min (bands at 320 k-points) on 16 vCPUs (AMD EPYC), summing to 13 min.", "BoltzTraP2, band interpolation and Boltzmann transport, 4 runs (8 atoms, 10 bands): from 4 s (46 irreducible k-points) to 5 s (659 irreducible k-points) on 4 vCPUs (AMD EPYC), summing to 17 s.", "Together these used 3.4 vCPU-hours."]}}